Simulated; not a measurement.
{"material": "amorphous Fe₇₅B₁₈Co₇", "nominal_atomic_percent": {"B": 18.0, "Co": 7.0, "Fe": 75.0}, "how_its_cells_were_made": "The learned potential PET-OMat-S 1.0 cooled 4 melts of about 100 atoms (starting temperature 2400 to 2600 K) at 67 to 71 K/ps, with its pressure corrected to DFT's, to 45% of their starting temperature, and then to 300 K in a few ps. VASP, in r²SCAN at one k-point, with collinear spin from a ferromagnetic start, then relaxed each glass's atoms and volume at 0 K. So fast a quench leaves more disorder than a real glass has, and the composition may really crystallise or unmix.", "cell": "Number 3 of 4. One cell's values scatter about the glass's.", "atoms_in_the_cell": {"B": 17, "Co": 7, "Fe": 73}, "structure": {"method": "A learned potential's quench, relaxed in r²SCAN by VASP.", "cubic_cell_side_angstrom": 10.135, "positions_angstrom": {"B": [[9.31, 8.55, 6.98], [2.17, 1.68, 3.13], [9.94, 0.71, 1.32], [5.48, 5.15, 1.06], [0.46, 2.2, 6.69], [8.29, 4.66, 5.85], [7.77, 7.66, 6.78], [5.19, 2.88, 5.94], [7.94, 3.52, 8.3], [3.71, 0.07, 0.43], [7.32, 2.06, 0.73], [6.52, 9.79, 9.14], [0.82, 5.13, 8.23], [4.56, 8.31, 3.8], [0.58, 1.03, 9.8], [1.3, 6.91, 1.07], [0.85, 9.32, 4.73]], "Co": [[1.74, 3.62, 6.19], [0.95, 5.54, 2.55], [7.56, 6.45, 5.14], [10.05, 9.62, 8.45], [7.7, 0.41, 4.64], [4.62, 9.44, 2.11], [4.81, 8.49, 9.91]], "Fe": [[6.92, 5.69, 2.59], [6.22, 7.97, 8.2], [5.59, 0.89, 0.39], [4.59, 4.6, 2.96], [3.26, 5.89, 0.71], [8.57, 7.79, 8.86], [4.14, 1.67, 2.22], [3.62, 2.71, 4.45], [2.76, 8.3, 0.99], [6.31, 3.25, 2.01], [9.57, 3.97, 7.2], [2.69, 9.52, 3.77], [4.42, 3.57, 0.16], [8.75, 9.4, 2.42], [1.1, 7.06, 9.03], [2.82, 1.83, 9.84], [9.17, 1.66, 7.99], [7.08, 6.42, 0.19], [7.36, 2.79, 6.41], [6.25, 2.27, 4.17], [9.02, 4.53, 1.65], [1.33, 8.59, 6.7], [1.1, 3.05, 8.7], [9.01, 8.52, 4.91], [9.0, 6.69, 3.3], [8.32, 0.35, 10.11], [5.27, 6.42, 6.73], [0.92, 3.26, 3.68], [5.68, 0.99, 6.47], [3.47, 9.85, 6.4], [6.88, 4.08, 9.98], [6.7, 0.64, 2.41], [9.07, 2.79, 10.03], [6.21, 4.54, 5.22], [0.76, 8.31, 2.69], [4.97, 0.22, 4.31], [2.98, 7.04, 2.96], [4.46, 0.3, 8.48], [7.67, 9.86, 7.31], [6.79, 1.8, 8.75], [1.98, 0.35, 1.54], [3.98, 4.61, 6.08], [2.98, 4.71, 8.53], [5.09, 5.86, 9.17], [1.81, 1.27, 5.25], [1.1, 7.19, 4.68], [5.21, 6.46, 4.26], [1.9, 6.01, 6.68], [2.55, 5.12, 4.33], [6.14, 8.59, 5.65], [9.81, 0.31, 6.07], [9.36, 6.86, 0.95], [3.47, 7.51, 8.1], [0.85, 2.49, 1.31], [7.34, 5.55, 7.66], [3.59, 2.36, 7.34], [3.42, 7.52, 5.45], [1.1, 4.85, 0.25], [8.67, 2.05, 2.48], [1.68, 0.94, 7.69], [2.69, 3.67, 2.03], [2.29, 9.46, 9.16], [6.96, 8.7, 0.89], [8.07, 4.06, 3.82], [9.12, 5.21, 9.25], [0.28, 8.95, 0.45], [6.74, 8.32, 3.36], [5.11, 7.11, 1.77], [9.6, 6.47, 6.92], [5.59, 3.78, 7.82], [0.27, 0.67, 3.44], [0.01, 5.07, 4.95], [9.32, 2.53, 5.11]]}}, "density": {"method": "The volume that VASP's r²SCAN gave after the learned potential's quench.", "known_error": "Against 31 measured amorphous metals it was 3% high on average, and its root-mean-square error in a change was 9%.", "g_per_cm3": 7.45}}